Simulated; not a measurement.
{"formula": "La3YZr4O14", "space_group": "R-3m", "property": "refractive index and optical absorption", "method": {"name": "r²SCAN by independent particles, moved to HSE06's gap, without excitons, local fields, phonons or spin–orbit coupling", "program": "dft", "known_error": "In our tests on 54 crystals with direct gaps over 1.2 eV, it missed the refractive index measured below the gap by 3% on average, while Abbe numbers were about a quarter too high, and absorption near the edge was often only half the measured."}, "notes": ["r²SCAN misplaces the f levels of La, so the transitions from or to them are unreliable.", "The remaining notes are on the crystal's structure and ground state.", "The gap in r²SCAN is typically 20 to 30% too narrow, by our tests."], "structure": {"cell": {"a": 7.594, "c": 18.588}, "sites": [["La", "9d", 0.5, 0, 0.5], ["Y", "3a", 0, 0, 0], ["Zr", "3b", 0, 0, 0.5], ["Zr", "9e", 0.5, 0, 0], ["O", "6c", 0, 0, 0.119], ["O", "18h", 0.1389, 0.8611, 0.4445], ["O", "18h", 0.1402, 0.8598, 0.6933]], "relaxed_in": "r²SCAN", "starting_structure": "a guess, made by putting other elements into another crystal's structure, and relaxing or resizing it with learned potentials"}, "values": {"refractive_index_at_long_wavelengths": 2.03, "electronic_permittivity": 4.11, "refractive_index_at_589_nm": 2.06, "birefringence_at_long_wavelengths": 0.0, "birefringence_at_589_nm": 0.0, "abbe_number": 40, "onset_of_direct_absorption_at_1_per_μm_eV": 5.79, "onset_above_band_gap_eV": 0.49, "onset_of_direct_absorption_at_10_per_μm_eV": 6.38, "direct_absorption_at_589_nm_per_μm": 0, "efficiency_of_an_ideal_solar_cell_0.5_μm_thick_by_direct_absorption_percent": 0.0}, "ground_state": {"method": "r²SCAN", "program": "dft", "energy_above_hull_meV_per_atom": 16, "magnetic_order": "none"}, "notes_on_the_results": {"notes": ["Every transition is moved up by 1.05 eV, which makes the least direct gap 5.31 eV, as in HSE06. That is also its band gap, to within 0.02 eV.", "The transition across r²SCAN's least direct gap, at Γ, is weak: its Kane energy 2|p|²/m is 0.05 eV, as a mean over polarisations (0.08 across c and 0.00 along c). That is summed over the 2 transitions within about 0.03 eV of the lowest. The first transition at that point whose mean Kane energy is 1 eV or more lies 1.04 eV higher.", "Direct absorption that is under 1 per μm, but can still matter in a thick piece, begins at the least direct gap of 5.31 eV.", "The polarisations' onsets lie close together: their spread, from where one reaches 1 per μm to where all do, is 0.06 eV.", "Up to 12 eV, the mean ε₂, smoothed by 0.1 eV, has peaks of 6.6 at 7.7 eV and 6.4 at 9.9 eV.", "The onsets share the error of HSE06's gap. In our tests on crystals other than halides to which it gave 4 to 6 eV, HSE06 missed 14 measured band gaps by 0.4 eV on average, nearly always too narrow, and 28 edges of absorption by as much, either way."]}, "run_times": {"this_property": ["HSE06 single point with band energies (22 atoms, 16 k-points, bands at 2 k-points): 17 s on 16 vCPUs (AMD EPYC).", "r²SCAN single point with independent-particle optics (22 atoms, 4×4×4 k-mesh, 216 bands, k·p interpolation between the k-points): 80 s on 4 vCPUs (AMD EPYC).", "r²SCAN single point with independent-particle optics (22 atoms, 4×4×4 k-mesh, 1 k-point for the optics, 100 empty bands): 28 s on 4 vCPUs (AMD EPYC).", "Together these used 12 vCPU-minutes."]}}